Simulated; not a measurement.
{"series": "Ions by the loss of F from MF3(NMe2), in the gas", "what_changes": "the central atom, M", "about": "These values are gathered from the members' own records, and the series may have further members that aren't given here. A pair of members is compared in the methods that have both. The methods disagree on it if two put it in opposite orders, each by more than any stated margin, and it's otherwise too close to tell if one is within that margin. Signs are counted likewise. A percentage is null where the mean size is within the margin. Agreement between methods doesn't show that they're right.", "quantities": [{"quantity": "the threshold at 0 K of dissociative attachment, with the electron on what is lost, in eV", "methods_and_checks": ["A threshold is the least energy that an electron has to bring for the parts at rest, with no barrier or resonance calculated, and a negative one means that the step gives out energy. Single points in PySCF, in a triple-zeta basis with diffuse functions (quadruple zeta for CCSD(T)), on ωB97X-D3(BJ) structures, with a shared spin–orbit shift and, unless the value is vertical, zero-point energy. A member may never have been made. Each ion has the lowest form that any start reached. Other isomers weren't searched for, and may lie lower. Thresholds of attachment aren't checked against measurements."], "members": [{"member": "e⁻ + TiF3(NMe2) → TiF2(NMe2) + F⁻", "ωB97M-V": 2.38, "PBE0-D3(BJ)": 2.49, "r²SCAN-D4": 2.78, "B2GP-PLYP-D3(BJ)": 2.54, "CCSD(T)": 2.6}, {"member": "e⁻ + ZrF3(NMe2) → ZrF2(NMe2) + F⁻", "ωB97M-V": 3.33, "PBE0-D3(BJ)": 3.28, "r²SCAN-D4": 3.32, "B2GP-PLYP-D3(BJ)": 3.29, "CCSD(T)": 3.33}, {"member": "e⁻ + HfF3(NMe2) → HfF2(NMe2) + F⁻", "ωB97M-V": 3.57, "PBE0-D3(BJ)": 3.48, "r²SCAN-D4": 3.54, "B2GP-PLYP-D3(BJ)": 3.52, "CCSD(T)": 3.55}, {"member": "e⁻ + SiF3(NMe2) → SiF2(NMe2) + F⁻", "ωB97M-V": 3.66, "PBE0-D3(BJ)": 3.48, "r²SCAN-D4": 3.5, "B2GP-PLYP-D3(BJ)": 3.55, "CCSD(T)": 3.7}], "agreement": {"margin": 0.05, "all methods": {"on_each_member's_sign": {"agree": 4, "disagree": 0}, "on_each_pair's_order": {"agree": 5, "disagree": 0, "too_close_to_tell": 1}}, "PBE0-D3(BJ) against ωB97M-V": {"on_each_member's_sign": {"agree": 4, "disagree": 0}, "on_each_pair's_order": {"agree": 5, "disagree": 0, "too_close_to_tell": 1}, "mean_difference": -0.0525, "mean_absolute_difference_as_percent_of_the_mean_size": 3.3, "mean_absolute_difference_in_changes_between_members_as_percent_of_their_mean_size": 22.3}, "r²SCAN-D4 against ωB97M-V": {"on_each_member's_sign": {"agree": 4, "disagree": 0}, "on_each_pair's_order": {"agree": 5, "disagree": 0, "too_close_to_tell": 1}, "mean_difference": 0.05, "mean_absolute_difference_as_percent_of_the_mean_size": 4.6, "mean_absolute_difference_in_changes_between_members_as_percent_of_their_mean_size": 41.7}, "B2GP-PLYP-D3(BJ) against ωB97M-V": {"on_each_member's_sign": {"agree": 4, "disagree": 0}, "on_each_pair's_order": {"agree": 5, "disagree": 0, "too_close_to_tell": 1}, "mean_difference": -0.01, "mean_absolute_difference_as_percent_of_the_mean_size": 2.8, "mean_absolute_difference_in_changes_between_members_as_percent_of_their_mean_size": 20.1}, "CCSD(T) against ωB97M-V": {"on_each_member's_sign": {"agree": 4, "disagree": 0}, "on_each_pair's_order": {"agree": 6, "disagree": 0}, "mean_difference": 0.06, "mean_absolute_difference_as_percent_of_the_mean_size": 2.2, "mean_absolute_difference_in_changes_between_members_as_percent_of_their_mean_size": 18.6}}}, {"quantity": "the threshold at 0 K of dissociative ionisation, in eV", "methods_and_checks": ["A threshold is the least energy that an electron has to bring for the parts at rest, with no barrier or resonance calculated, and a negative one means that the step gives out energy. Single points in PySCF, in a triple-zeta basis with diffuse functions (quadruple zeta for CCSD(T)), on ωB97X-D3(BJ) structures, with a shared spin–orbit shift and, unless the value is vertical, zero-point energy. A member may never have been made. Each ion has the lowest form that any start reached. Other isomers weren't searched for, and may lie lower. The check that follows covers only the members that are marked as within it. On 16 measured thresholds of dissociative ionisation (of halomethanes, three hydrides and three carbonyls), ωB97M-V is off by a mean of 0.25 eV (2.1%), which passes the limit of 3% that was set beforehand, as do its trends."], "members": [{"member": "e⁻ + TiF3(NMe2) → TiF2(NMe2)⁺ + F + 2 e⁻", "ωB97M-V": 13.31, "PBE0-D3(BJ)": 13.19, "r²SCAN-D4": 13.34, "B2GP-PLYP-D3(BJ)": 13.22, "CCSD(T)": 13.35}, {"member": "e⁻ + ZrF3(NMe2) → ZrF2(NMe2)⁺ + F + 2 e⁻", "ωB97M-V": 13.33, "PBE0-D3(BJ)": 13.17, "r²SCAN-D4": 13.27, "B2GP-PLYP-D3(BJ)": 13.3, "CCSD(T)": 13.37}, {"member": "e⁻ + HfF3(NMe2) → HfF2(NMe2)⁺ + F + 2 e⁻", "ωB97M-V": 13.71, "PBE0-D3(BJ)": 13.55, "r²SCAN-D4": 13.69, "B2GP-PLYP-D3(BJ)": 13.68, "CCSD(T)": 13.72}, {"member": "e⁻ + SiF3(NMe2) → SiF2(NMe2)⁺ + F + 2 e⁻", "ωB97M-V": 14.0, "PBE0-D3(BJ)": 13.9, "r²SCAN-D4": 14.01, "B2GP-PLYP-D3(BJ)": 13.96, "CCSD(T)": 14.09}], "agreement": {"margin": 0.05, "all methods": {"on_each_member's_sign": {"agree": 4, "disagree": 0}, "on_each_pair's_order": {"agree": 5, "disagree": 1}}, "PBE0-D3(BJ) against ωB97M-V": {"on_each_member's_sign": {"agree": 4, "disagree": 0}, "on_each_pair's_order": {"agree": 5, "disagree": 0, "too_close_to_tell": 1}, "mean_difference": -0.135, "mean_absolute_difference_as_percent_of_the_mean_size": 1.0, "mean_absolute_difference_in_changes_between_members_as_percent_of_their_mean_size": 9.0}, "r²SCAN-D4 against ωB97M-V": {"on_each_member's_sign": {"agree": 4, "disagree": 0}, "on_each_pair's_order": {"agree": 5, "disagree": 0, "too_close_to_tell": 1}, "mean_difference": -0.01, "mean_absolute_difference_as_percent_of_the_mean_size": 0.2, "mean_absolute_difference_in_changes_between_members_as_percent_of_their_mean_size": 12.2}, "B2GP-PLYP-D3(BJ) against ωB97M-V": {"on_each_member's_sign": {"agree": 4, "disagree": 0}, "on_each_pair's_order": {"agree": 5, "disagree": 0, "too_close_to_tell": 1}, "mean_difference": -0.0475, "mean_absolute_difference_as_percent_of_the_mean_size": 0.3, "mean_absolute_difference_in_changes_between_members_as_percent_of_their_mean_size": 7.8}, "CCSD(T) against ωB97M-V": {"on_each_member's_sign": {"agree": 4, "disagree": 0}, "on_each_pair's_order": {"agree": 5, "disagree": 0, "too_close_to_tell": 1}, "mean_difference": 0.045, "mean_absolute_difference_as_percent_of_the_mean_size": 0.3, "mean_absolute_difference_in_changes_between_members_as_percent_of_their_mean_size": 9.8}}}, {"quantity": "the threshold at 0 K of dissociative attachment, with the electron on what remains, in eV", "methods_and_checks": ["A threshold is the least energy that an electron has to bring for the parts at rest, with no barrier or resonance calculated, and a negative one means that the step gives out energy. Single points in PySCF, in a triple-zeta basis with diffuse functions (quadruple zeta for CCSD(T)), on ωB97X-D3(BJ) structures, with a shared spin–orbit shift and, unless the value is vertical, zero-point energy. A member may never have been made. Each ion has the lowest form that any start reached. Other isomers weren't searched for, and may lie lower. Thresholds of attachment aren't checked against measurements."], "members": [{"member": "e⁻ + TiF3(NMe2) → TiF2(NMe2)⁻ + F", "note": "The methods disagree on the spin of TiF2(NMe2)⁻: in CCSD(T) the singlet, at the neutral's structure, is 0.12 eV below the relaxed triplet that is given, in electronic energy. CCSD(T) is unsure, since its triples move it by 0.63 eV for this value. The singlet of TiF2(NMe2)⁻ lies too close to its triplet to be sure of its spin.", "ωB97M-V": 5.21, "PBE0-D3(BJ)": 5.19, "r²SCAN-D4": 5.71, "B2GP-PLYP-D3(BJ)": 5.46, "CCSD(T)": 5.53}, {"member": "e⁻ + ZrF3(NMe2) → ZrF2(NMe2)⁻ + F", "ωB97M-V": 6.09, "PBE0-D3(BJ)": 6.02, "r²SCAN-D4": 6.17, "B2GP-PLYP-D3(BJ)": 6.05, "CCSD(T)": 5.97}, {"member": "e⁻ + HfF3(NMe2) → HfF2(NMe2)⁻ + F", "ωB97M-V": 6.17, "PBE0-D3(BJ)": 6.06, "r²SCAN-D4": 6.26, "B2GP-PLYP-D3(BJ)": 6.13, "CCSD(T)": 6.03}, {"member": "e⁻ + SiF3(NMe2) → SiF2(NMe2)⁻ + F", "ωB97M-V": 5.11, "PBE0-D3(BJ)": 5.06, "r²SCAN-D4": 5.24, "B2GP-PLYP-D3(BJ)": 5.25, "CCSD(T)": 5.27}], "agreement": {"margin": 0.05, "all methods": {"on_each_member's_sign": {"agree": 4, "disagree": 0}, "on_each_pair's_order": {"agree": 5, "disagree": 0, "too_close_to_tell": 1}}, "PBE0-D3(BJ) against ωB97M-V": {"on_each_member's_sign": {"agree": 4, "disagree": 0}, "on_each_pair's_order": {"agree": 5, "disagree": 0, "too_close_to_tell": 1}, "mean_difference": -0.0625, "mean_absolute_difference_as_percent_of_the_mean_size": 1.1, "mean_absolute_difference_in_changes_between_members_as_percent_of_their_mean_size": 7.1}, "r²SCAN-D4 against ωB97M-V": {"on_each_member's_sign": {"agree": 4, "disagree": 0}, "on_each_pair's_order": {"agree": 6, "disagree": 0}, "mean_difference": 0.2, "mean_absolute_difference_as_percent_of_the_mean_size": 3.5, "mean_absolute_difference_in_changes_between_members_as_percent_of_their_mean_size": 32.0}, "B2GP-PLYP-D3(BJ) against ωB97M-V": {"on_each_member's_sign": {"agree": 4, "disagree": 0}, "on_each_pair's_order": {"agree": 6, "disagree": 0}, "mean_difference": 0.0775, "mean_absolute_difference_as_percent_of_the_mean_size": 2.1, "mean_absolute_difference_in_changes_between_members_as_percent_of_their_mean_size": 25.9}, "CCSD(T) against ωB97M-V": {"on_each_member's_sign": {"agree": 4, "disagree": 0}, "on_each_pair's_order": {"agree": 6, "disagree": 0}, "mean_difference": 0.055, "mean_absolute_difference_as_percent_of_the_mean_size": 3.3, "mean_absolute_difference_in_changes_between_members_as_percent_of_their_mean_size": 40.9}}}]}